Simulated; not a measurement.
{"formula": "CaAsO3", "space_group": "P1", "property": "effective masses", "method": {"name": "r²SCAN without spin–orbit coupling or phonons, as the bare bands' conductivity masses, averaged over each edge's carriers at 300 K", "program": "The DFT code and BoltzTraP2 26.3.1", "known_error": "In our tests against HSE06 with spin–orbit coupling, r²SCAN's mean masses were 8% off for the electrons of 12 semiconductors and 13% off for the holes of nine, which were mostly too light."}, "notes": ["A carrier's mass is the harmonic mean over directions.", "The distance to the next band is the least at one k-point, among the states within 0.1 eV of the edge.", "Coordinates of k are in the reciprocal axes of the conventional cell.", "The remaining notes are on the crystal's structure and ground state.", "The gap in r²SCAN is typically 20 to 30% too narrow, by our tests."], "caution": "The crystal's structure or ground state is in some doubt; see the notes after the results.", "values": {"electron_mass_mₑ": 1.8, "electron_masses_by_direction_mₑ": {"at 4° from [011]": 0.74, "at 14° from [101]": 5.3, "at 7° from [110]": 11}, "electron_density_of_states_mass_mₑ": 3.1, "effective_density_of_conduction_states_at_300_K_per_cm3": 1.4e+20, "conduction_bottom_at": "zone-boundary point k = (0, 0, 0.5)", "distance_to_the_next_conduction_band_eV": 1.64, "hole_mass_mₑ": 2.5, "hole_masses_by_direction_mₑ": {"at 11° from [111]": 1.4, "at 20° from [1−10]": 3.1, "at 2° from [11−1]": 6.7}, "hole_density_of_states_mass_mₑ": 3.1, "effective_density_of_valence_states_at_300_K_per_cm3": 1.4e+20, "valence_top_at": "zone-boundary point k = (0, 0.5, 0)", "distance_to_the_next_valence_band_eV": 1.08}, "structure": {"cell": {"a": 5.247, "b": 5.549, "c": 6.166, "alpha": 97.09, "beta": 109.64, "gamma": 115.69}, "sites": [["Ca", "1a", 0, 0, 0], ["Ca", "1a", 0.0055, 0.5271, 0.501], ["As", "1a", 0.5275, 0.3075, 0.8396], ["As", "1a", 0.5893, 0.8176, 0.3485], ["O", "1a", 0.2029, 0.9842, 0.7242], ["O", "1a", 0.2243, 0.7757, 0.2443], ["O", "1a", 0.4936, 0.5537, 0.715], ["O", "1a", 0.5543, 0.4218, 0.126], ["O", "1a", 0.796, 0.0756, 0.2496], ["O", "1a", 0.8177, 0.2798, 0.797]], "relaxed_in": "r²SCAN", "starting_structure": "a calculated one from the Alexandria database"}, "ground_state": {"method": "r²SCAN", "program": "dft", "energy_above_hull_meV_per_atom": 116, "magnetic_order": "none"}, "notes_on_the_results": {"notes": ["The remaining notes are on the crystal's structure and ground state.", "The crystal lies 116 meV per atom above another structure of this formula, one built by analogy with a form of MgGeO₃, in space group P-1."]}, "run_times": {"this_property": ["r²SCAN single point with band energies, 5 runs (10 atoms, 72 k-points): from 14 s (bands at 320 k-points) to 34 s (bands at 297 k-points) on 16 vCPUs, summing to 2.1 min.", "BoltzTraP2, band interpolation and Boltzmann transport (10 atoms, 2 bands, 724 irreducible k-points): 14 s on 4 vCPUs (AMD EPYC).", "Together these used 35 vCPU-minutes."]}}